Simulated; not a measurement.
{"formula": "C13H11N7O3", "space_group": "P2/c", "property": "electric field gradients and quadrupole couplings", "method": {"name": "r²SCAN+rVV10", "program": "dft", "known_error": "In our tests on 74 crystals, 83 quadrupole couplings of various elements lay typically 10% from the measured ones, and within 25% four times in five, though small ones can be far off."}, "notes": ["The gradients are for atoms at rest. Vzz is the tensor's principal value of largest size. A coupling is the size of eQVzz/h, for the isotope's tabulated quadrupole moment Q (Stone, IAEA, INDC(NDS)-0833, 2021). A site's number counts its element's sites in the structure's order.", "Our tests had no ²H, and no ¹⁴N in a molecule. Where water or a CH₃, NH₃ or NH₄ group turns, a measured coupling is an average, and can be far smaller."], "caution": "Some of these results are doubtful; see the notes after them.", "values": {"sites": {"C1": {"Vzz_1e21_V_per_m2": 2.5, "asymmetry": 0.56}, "C2": {"Vzz_1e21_V_per_m2": 2.55, "asymmetry": 0.65}, "C3": {"Vzz_1e21_V_per_m2": -2.9, "asymmetry": 0.8}, "C4": {"Vzz_1e21_V_per_m2": 3.1, "asymmetry": 0.15}, "C5": {"Vzz_1e21_V_per_m2": 3.03, "asymmetry": 0.19}, "C6": {"Vzz_1e21_V_per_m2": 3.51, "asymmetry": 0.73}, "C7": {"Vzz_1e21_V_per_m2": 3.21, "asymmetry": 0.66}, "H1": {"Vzz_1e21_V_per_m2": 2.96, "asymmetry": 0.17, "isotope": "2H", "quadrupole_coupling_size_MHz": 0.204, "highest_NQR_line_MHz": 0.162}, "H2": {"Vzz_1e21_V_per_m2": 2.88, "asymmetry": 0.04, "isotope": "2H", "quadrupole_coupling_size_MHz": 0.199, "highest_NQR_line_MHz": 0.151}, "H3": {"Vzz_1e21_V_per_m2": 2.87, "asymmetry": 0.05, "isotope": "2H", "quadrupole_coupling_size_MHz": 0.198, "highest_NQR_line_MHz": 0.151}, "H4": {"Vzz_1e21_V_per_m2": 2.13, "asymmetry": 0.23, "isotope": "2H", "quadrupole_coupling_size_MHz": 0.147, "highest_NQR_line_MHz": 0.118}, "H5": {"Vzz_1e21_V_per_m2": 2.72, "asymmetry": 0.06, "isotope": "2H", "quadrupole_coupling_size_MHz": 0.188, "highest_NQR_line_MHz": 0.144}, "H6": {"Vzz_1e21_V_per_m2": 2.68, "asymmetry": 0.08, "isotope": "2H", "quadrupole_coupling_size_MHz": 0.185, "highest_NQR_line_MHz": 0.143}, "O1": {"Vzz_1e21_V_per_m2": -13.9, "asymmetry": 0.53, "isotope": "17O", "quadrupole_coupling_size_MHz": 8.63, "highest_NQR_line_MHz": 2.47}, "O2": {"Vzz_1e21_V_per_m2": -14.2, "asymmetry": 0.38, "isotope": "17O", "quadrupole_coupling_size_MHz": 8.81, "highest_NQR_line_MHz": 2.57}, "N1": {"Vzz_1e21_V_per_m2": -6.88, "asymmetry": 0.44, "Vzz_axis": "at 90° to the line to its nearest atom, an H", "isotope": "14N", "quadrupole_coupling_size_MHz": 3.4, "highest_NQR_line_MHz": 2.92}, "N2": {"Vzz_1e21_V_per_m2": -11.0, "asymmetry": 0.41, "Vzz_axis": "at 58° to its shortest bond (to N)", "isotope": "14N", "quadrupole_coupling_size_MHz": 5.43, "highest_NQR_line_MHz": 4.63}, "N3": {"Vzz_1e21_V_per_m2": -6.33, "asymmetry": 0.62, "Vzz_axis": "at 90° to the line to its nearest atom, an H", "isotope": "14N", "quadrupole_coupling_size_MHz": 3.13, "highest_NQR_line_MHz": 2.83}, "N4": {"Vzz_1e21_V_per_m2": -8.88, "asymmetry": 0.29, "Vzz_axis": "at 59° to its shortest bond (to C)", "isotope": "14N", "quadrupole_coupling_size_MHz": 4.39, "highest_NQR_line_MHz": 3.62}}}, "structure": {"cell": {"a": 4.511, "b": 6.756, "c": 22.581, "beta": 104.15}, "sites": [["C", "2e", 0, 0.2607, 0.25], ["C", "4g", 0.1426, 0.4276, 0.7108], ["C", "4g", 0.2004, 0.123, 0.4528], ["C", "4g", 0.2668, 0.0199, 0.9134], ["C", "4g", 0.2999, 0.3167, 0.449], ["C", "4g", 0.4349, 0.0374, 0.3725], ["C", "4g", 0.4662, 0.3599, 0.4065], ["H", "2e", 0, 0.8182, 0.25], ["H", "4g", 0.1857, 0.1703, 0.9143], ["H", "4g", 0.2442, 0.4299, 0.4785], ["H", "4g", 0.2522, 0.2966, 0.1839], ["H", "4g", 0.4515, 0.5084, 0.0988], ["H", "4g", 0.4965, 0.0687, 0.8416], ["O", "2e", 0, 0.08, 0.25], ["O", "4g", 0.2644, 0.3384, 0.6761], ["N", "2e", 0, 0.6667, 0.25], ["N", "4g", 0.0354, 0.0888, 0.4976], ["N", "4g", 0.1394, 0.3692, 0.2132], ["N", "4g", 0.4667, 0.2232, 0.131]], "relaxed_in": "r²SCAN+rVV10", "starting_structure": "a measured one from the Crystallography Open Database"}, "ground_state": {"method": "r²SCAN+rVV10", "program": "dft", "energy_above_hull_meV_per_atom": 212, "magnetic_order": "none"}, "notes_on_the_results": {"notes": ["By Löwdin's projections, N1's p orbital along the axis of Vzz holds 1.58 electrons, and the two across it 1.25 each on average; N2's p orbital along the axis of Vzz holds 1.55 electrons, and the two across it 1.05 each on average; N4's p orbital along the axis of Vzz holds 1.57 electrons, and the two across it 1.16 each on average. These counts move charge from anions to cations, so they compare only between sites with like neighbours, and to about 0.03 electron. In our tests such counts followed large changes of a gradient, but not always those of about 10%.", "Where the asymmetry is near 1, Vzz's sign and axis say little.", "The remaining notes are on the crystal's structure and ground state.", "Its volume ends 8% smaller than in the measured structure from which it began. The calculation leaves out thermal and zero-point expansion.", "In our tests on crystals of molecules, so narrow a gap in r²SCAN+rVV10 was typically 25 to 40% narrower than HSE06's, which may itself be too narrow."]}, "run_times": {"this_property": ["r²SCAN+rVV10 single point with electric field gradients (68 atoms, 60 k-points): 24 s on 16 vCPUs (Intel Xeon).", "r²SCAN+rVV10 single point (68 atoms, 60 k-points): 40 s on 16 vCPUs (Intel Xeon).", "Together these used 17 vCPU-minutes."]}}